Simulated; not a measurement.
{"material": "amorphous Ba₀.₈Nb₀.₂O₁.₃ on GaN", "family": "amorphous insulators on GaN and silicon carbide", "design": {"channel": "GaN", "host": "Ba", "guest": "Nb", "share": 0.2, "nitrogen": 0}, "what": "one periodic stack of amorphous Ba₀.₈Nb₀.₂O₁.₃ and GaN(0001), with two interfaces", "formula": "Ba32Ga120Nb8H18N120O61", "method": "Quenched from the melt with the learned potential PET-MAD, and partly relaxed in r²SCAN with the channel's inner planes held. The barriers use this stack's line-up, HSE06 edges for the channel, and dielectric-dependent PBE0 edges for the vibrating glass. The channel is two mirrored halves, whose backs are capped with hydrogen and face each other across a gap.", "check_against_measurements": {"summary": "Barriers for holes were compared with 18 photoemission values from three groups, mostly of simple oxides on GaN. A change of insulator within one group's values was 0.63 eV off, against 1.03 eV for predicting no change, but among the metal oxides alone it was hardly better than predicting no change. Barriers for electrons failed the same check (1.6 eV off, no better than no change), and oxynitrides, the interface's own dipole and the other properties are unchecked.", "properties": {"barrier for holes": {"bar": "missed, with an error in a change of 0.63 eV, where 0.5 was allowed and predicting no change gives 1.03", "least_change_taken_as_resolved": "0.65 eV"}}, "failed": {"barrier for electrons": "an error in a change of 1.63 eV, against a bar of 0.50 and 1.60 for predicting no change"}}, "known_limit": "Against 12 measured cases on GaN and SiC, ten of this method's conduction edges were within about 0.8 eV, as often high as low. MgO's was about 3 eV too low, and that of an oxide of Al and Ti 1.5 eV too high. So a change in the barrier for electrons between insulators was no better than predicting none.", "caveats": ["By our own rule, a cell is partly crystallised if its cations' strongest Bragg peak is over half a perfect crystal's. Glassy ones have 0.15 to 0.4 of it, and some lie between.", "The hybrid's gaps of these glasses can miss those of real films by about 2 eV either way. Silica's is 9.9 eV against a measured 8.9 (Afanas'ev and Stesmans, 2000), and MgO's barriers on GaN are 2.3 eV for holes and 0.1 for electrons, against a measured 1.2 and 2.8 (Supardan and colleagues, 2019)."], "quench_ps": 13.8, "partly_crystallised": false, "strongest_bragg_peak_of_the_cations": 0.338, "barriers_ev": {"electrons": 1.878, "holes": -0.432}, "r2scan_gap_at_one_k_point_ev": 1.336, "largest_force_left_ev_angstrom": 0.228, "structure_from_learned_potential": {"lattice_angstrom": [[9.567, 5.524, 0.0], [-9.567, 5.524, 0.0], [0.0, 0.0, 50.926]], "sites_fractional": [["Ga", 0.0117, 0.4989, 0.5522], ["Ga", 0.1724, 0.8403, 0.553], ["Ga", 0.0043, 0.0208, 0.5503], ["Ga", 0.1452, 0.3097, 0.5509], ["Ga", 0.3385, 0.6701, 0.5515], ["Ga", 0.3378, 0.1745, 0.5527], ["Ga", 0.5, 0.4975, 0.5449], ["Ga", 0.6715, 0.8371, 0.5525], ["Ga", 0.502, 0.0012, 0.5515], ["Ga", 0.6838, 0.3392, 0.5535], ["Ga", 0.8323, 0.6712, 0.5536], ["Ga", 0.8364, 0.1672, 0.5423], ["N", 0.1728, 0.6731, 0.5393], ["N", 0.3367, 0.0059, 0.5394], ["N", 0.1768, 0.1688, 0.5359], ["N", 0.3254, 0.4912, 0.5415], ["N", 0.5054, 0.8348, 0.5386], ["N", 0.5121, 0.336, 0.5392], ["N", 0.6656, 0.668, 0.5385], ["N", 0.832, 0.998, 0.5362], ["N", 0.6676, 0.1671, 0.5379], ["N", 0.8459, 0.51, 0.54], ["N", 0.0022, 0.8432, 0.542], ["N", 0.0004, 0.3346, 0.5355], ["Ga", 0.1672, 0.668, 0.5006], ["Ga", 0.3331, 0.0006, 0.5007], ["Ga", 0.1683, 0.1667, 0.4989], ["Ga", 0.3306, 0.4989, 0.5], ["Ga", 0.5013, 0.8341, 0.5003], ["Ga", 0.5012, 0.3311, 0.4999], ["Ga", 0.6687, 0.6687, 0.4996], ["Ga", 0.833, 0.9977, 0.4983], ["Ga", 0.6643, 0.1666, 0.4992], ["Ga", 0.8352, 0.5015, 0.5011], ["Ga", 0.0009, 0.8346, 0.5013], ["Ga", 0.0017, 0.3356, 0.498], ["N", 0.0, 0.5, 0.4874], ["N", 0.1667, 0.8333, 0.4874], ["N", 0.0, 0.0, 0.4874], ["N", 0.1667, 0.3333, 0.4874], ["N", 0.3333, 0.6667, 0.4874], ["N", 0.3333, 0.1667, 0.4874], ["N", 0.5, 0.5, 0.4874], ["N", 0.6667, 0.8333, 0.4874], ["N", 0.5, 0.0, 0.4874], ["N", 0.6667, 0.3333, 0.4874], ["N", 0.8333, 0.6667, 0.4874], ["N", 0.8333, 0.1667, 0.4874], ["Ga", 0.0, 0.5, 0.449], ["Ga", 0.1667, 0.8333, 0.449], ["Ga", 0.0, 0.0, 0.449], ["Ga", 0.1667, 0.3333, 0.449], ["Ga", 0.3333, 0.6667, 0.449], ["Ga", 0.3333, 0.1667, 0.449], ["Ga", 0.5, 0.5, 0.449], ["Ga", 0.6667, 0.8333, 0.449], ["Ga", 0.5, 0.0, 0.449], ["Ga", 0.6667, 0.3333, 0.449], ["Ga", 0.8333, 0.6667, 0.449], ["Ga", 0.8333, 0.1667, 0.449], ["N", 0.1667, 0.6667, 0.4364], ["N", 0.3333, 1.0, 0.4364], ["N", 0.1667, 0.1667, 0.4364], ["N", 0.3333, 0.5, 0.4364], ["N", 0.5, 0.8333, 0.4364], ["N", 0.5, 0.3333, 0.4364], ["N", 0.6667, 0.6667, 0.4364], ["N", 0.8333, 1.0, 0.4364], ["N", 0.6667, 0.1667, 0.4364], ["N", 0.8333, 0.5, 0.4364], ["N", 0.0, 0.8333, 0.4364], ["N", 1.0, 0.3333, 0.4364], ["Ga", 0.1667, 0.6667, 0.398], ["Ga", 0.3333, 1.0, 0.398], ["Ga", 0.1667, 0.1667, 0.398], ["Ga", 0.3333, 0.5, 0.398], ["Ga", 0.5, 0.8333, 0.398], ["Ga", 0.5, 0.3333, 0.398], ["Ga", 0.6667, 0.6667, 0.398], ["Ga", 0.8333, 1.0, 0.398], ["Ga", 0.6667, 0.1667, 0.398], ["Ga", 0.8333, 0.5, 0.398], ["Ga", 0.0, 0.8333, 0.398], ["Ga", 1.0, 0.3333, 0.398], ["N", 0.0, 0.5, 0.3854], ["N", 0.1667, 0.8333, 0.3854], ["N", 0.0, 0.0, 0.3854], ["N", 0.1667, 0.3333, 0.3854], ["N", 0.3333, 0.6667, 0.3854], ["N", 0.3333, 0.1667, 0.3854], ["N", 0.5, 0.5, 0.3854], ["N", 0.6667, 0.8333, 0.3854], ["N", 0.5, 0.0, 0.3854], ["N", 0.6667, 0.3333, 0.3854], ["N", 0.8333, 0.6667, 0.3854], ["N", 0.8333, 0.1667, 0.3854], ["Ga", 0.0, 0.5, 0.347], ["Ga", 0.1667, 0.8333, 0.347], ["Ga", 0.0, 0.0, 0.347], ["Ga", 0.1667, 0.3333, 0.347], ["Ga", 0.3333, 0.6667, 0.347], ["Ga", 0.3333, 0.1667, 0.347], ["Ga", 0.5, 0.5, 0.347], ["Ga", 0.6667, 0.8333, 0.347], ["Ga", 0.5, 0.0, 0.347], ["Ga", 0.6667, 0.3333, 0.347], ["Ga", 0.8333, 0.6667, 0.347], ["Ga", 0.8333, 0.1667, 0.347], ["N", 0.1667, 0.6667, 0.3344], ["N", 0.3333, 1.0, 0.3344], ["N", 0.1667, 0.1667, 0.3344], ["N", 0.3333, 0.5, 0.3344], ["N", 0.5, 0.8333, 0.3344], ["N", 0.5, 0.3333, 0.3344], ["N", 0.6667, 0.6667, 0.3344], ["N", 0.8333, 1.0, 0.3344], ["N", 0.6667, 0.1667, 0.3344], ["N", 0.8333, 0.5, 0.3344], ["N", 0.0, 0.8333, 0.3344], ["N", 1.0, 0.3333, 0.3344], ["H", 0.3333, 1.0, 0.3144], ["H", 0.1667, 0.1667, 0.3144], ["H", 0.3333, 0.5, 0.3144], ["H", 0.5, 0.8333, 0.3144], ["H", 0.6667, 0.6667, 0.3144], ["H", 0.6667, 0.1667, 0.3144], ["H", 0.8333, 0.5, 0.3144], ["H", 0.0, 0.8333, 0.3144], ["H", 1.0, 0.3333, 0.3144], ["Ga", 0.0065, 0.5054, 0.0001], ["Ga", 0.1666, 0.8315, 0.9995], ["Ga", 0.0101, 0.0069, 0.9996], ["Ga", 0.1686, 0.3379, 0.0025], ["Ga", 0.337, 0.6693, 0.9996], ["Ga", 0.3388, 0.1712, 0.9985], ["Ga", 0.4996, 0.5048, 0.9991], ["Ga", 0.6693, 0.8362, 0.0072], ["Ga", 0.5065, 0.0046, 0.9996], ["Ga", 0.6718, 0.3375, 0.001], ["Ga", 0.8353, 0.6709, 0.0003], ["Ga", 0.8385, 0.1726, 0.9995], ["N", 0.1728, 0.67, 0.0131], ["N", 0.3368, 0.0023, 0.0107], ["N", 0.1741, 0.1716, 0.0132], ["N", 0.3357, 0.5042, 0.0133], ["N", 0.5032, 0.8384, 0.013], ["N", 0.5037, 0.3382, 0.0116], ["N", 0.6691, 0.6688, 0.013], ["N", 0.8391, 0.0044, 0.0117], ["N", 0.6703, 0.1694, 0.013], ["N", 0.8373, 0.5051, 0.0125], ["N", 0.0016, 0.8374, 0.0124], ["N", 0.0007, 0.3367, 0.0131], ["Ga", 0.1674, 0.667, 0.051], ["Ga", 0.3335, 0.0005, 0.0502], ["Ga", 0.1683, 0.1673, 0.0512], ["Ga", 0.334, 0.501, 0.0512], ["Ga", 0.4982, 0.8338, 0.0518], ["Ga", 0.4999, 0.3336, 0.0505], ["Ga", 0.6669, 0.6647, 0.0518], ["Ga", 0.8364, 0.0028, 0.0515], ["Ga", 0.6671, 0.1669, 0.0511], ["Ga", 0.8342, 0.5006, 0.051], ["Ga", 0.0005, 0.8339, 0.0508], ["Ga", 0.9999, 0.3342, 0.0513], ["N", 0.0, 0.5, 0.0636], ["N", 0.1667, 0.8333, 0.0636], ["N", 0.0, 0.0, 0.0636], ["N", 0.1667, 0.3333, 0.0636], ["N", 0.3333, 0.6667, 0.0636], ["N", 0.3333, 0.1667, 0.0636], ["N", 0.5, 0.5, 0.0636], ["N", 0.6667, 0.8333, 0.0636], ["N", 0.5, 0.0, 0.0636], ["N", 0.6667, 0.3333, 0.0636], ["N", 0.8333, 0.6667, 0.0636], ["N", 0.8333, 0.1667, 0.0636], ["Ga", 0.0, 0.5, 0.102], ["Ga", 0.1667, 0.8333, 0.102], ["Ga", 0.0, 0.0, 0.102], ["Ga", 0.1667, 0.3333, 0.102], ["Ga", 0.3333, 0.6667, 0.102], ["Ga", 0.3333, 0.1667, 0.102], ["Ga", 0.5, 0.5, 0.102], ["Ga", 0.6667, 0.8333, 0.102], ["Ga", 0.5, 0.0, 0.102], ["Ga", 0.6667, 0.3333, 0.102], ["Ga", 0.8333, 0.6667, 0.102], ["Ga", 0.8333, 0.1667, 0.102], ["N", 0.1667, 0.6667, 0.1146], ["N", 0.3333, 1.0, 0.1146], ["N", 0.1667, 0.1667, 0.1146], ["N", 0.3333, 0.5, 0.1146], ["N", 0.5, 0.8333, 0.1146], ["N", 0.5, 0.3333, 0.1146], ["N", 0.6667, 0.6667, 0.1146], ["N", 0.8333, 1.0, 0.1146], ["N", 0.6667, 0.1667, 0.1146], ["N", 0.8333, 0.5, 0.1146], ["N", 0.0, 0.8333, 0.1146], ["N", 1.0, 0.3333, 0.1146], ["Ga", 0.1667, 0.6667, 0.153], ["Ga", 0.3333, 1.0, 0.153], ["Ga", 0.1667, 0.1667, 0.153], ["Ga", 0.3333, 0.5, 0.153], ["Ga", 0.5, 0.8333, 0.153], ["Ga", 0.5, 0.3333, 0.153], ["Ga", 0.6667, 0.6667, 0.153], ["Ga", 0.8333, 1.0, 0.153], ["Ga", 0.6667, 0.1667, 0.153], ["Ga", 0.8333, 0.5, 0.153], ["Ga", 0.0, 0.8333, 0.153], ["Ga", 1.0, 0.3333, 0.153], ["N", 0.0, 0.5, 0.1656], ["N", 0.1667, 0.8333, 0.1656], ["N", 0.0, 0.0, 0.1656], ["N", 0.1667, 0.3333, 0.1656], ["N", 0.3333, 0.6667, 0.1656], ["N", 0.3333, 0.1667, 0.1656], ["N", 0.5, 0.5, 0.1656], ["N", 0.6667, 0.8333, 0.1656], ["N", 0.5, 0.0, 0.1656], ["N", 0.6667, 0.3333, 0.1656], ["N", 0.8333, 0.6667, 0.1656], ["N", 0.8333, 0.1667, 0.1656], ["Ga", 0.0, 0.5, 0.204], ["Ga", 0.1667, 0.8333, 0.204], ["Ga", 0.0, 0.0, 0.204], ["Ga", 0.1667, 0.3333, 0.204], ["Ga", 0.3333, 0.6667, 0.204], ["Ga", 0.3333, 0.1667, 0.204], ["Ga", 0.5, 0.5, 0.204], ["Ga", 0.6667, 0.8333, 0.204], ["Ga", 0.5, 0.0, 0.204], ["Ga", 0.6667, 0.3333, 0.204], ["Ga", 0.8333, 0.6667, 0.204], ["Ga", 0.8333, 0.1667, 0.204], ["N", 0.1667, 0.6667, 0.2166], ["N", 0.3333, 1.0, 0.2166], ["N", 0.1667, 0.1667, 0.2166], ["N", 0.3333, 0.5, 0.2166], ["N", 0.5, 0.8333, 0.2166], ["N", 0.5, 0.3333, 0.2166], ["N", 0.6667, 0.6667, 0.2166], ["N", 0.8333, 1.0, 0.2166], ["N", 0.6667, 0.1667, 0.2166], ["N", 0.8333, 0.5, 0.2166], ["N", 0.0, 0.8333, 0.2166], ["N", 1.0, 0.3333, 0.2166], ["H", 0.3333, 1.0, 0.2366], ["H", 0.1667, 0.1667, 0.2366], ["H", 0.3333, 0.5, 0.2366], ["H", 0.5, 0.8333, 0.2366], ["H", 0.6667, 0.6667, 0.2366], ["H", 0.6667, 0.1667, 0.2366], ["H", 0.8333, 0.5, 0.2366], ["H", 0.0, 0.8333, 0.2366], ["H", 1.0, 0.3333, 0.2366], ["O", 0.0352, 0.4457, 0.7589], ["O", 0.5376, 0.0184, 0.9627], ["Ba", 0.6084, 0.1561, 0.6808], ["Ba", 0.31, 0.277, 0.6882], ["O", 0.679, 0.1439, 0.8591], ["Ba", 0.0742, 0.7, 0.8706], ["O", 0.1575, 0.3336, 0.9662], ["O", 0.6208, 0.3742, 0.7771], ["O", 0.5035, 0.4585, 0.8223], ["O", 0.093, 0.1485, 0.9153], ["O", 0.825, 0.1787, 0.703], ["Nb", 0.3427, 0.8221, 0.6077], ["O", 0.7043, 0.7644, 0.7], ["O", 0.7215, 0.3278, 0.5875], ["Ba", 0.8144, 0.138, 0.6098], ["O", 0.8321, 0.1774, 0.9634], ["O", 0.8, 0.667, 0.5889], ["O", 0.0439, 0.2369, 0.6408], ["O", 0.7311, 0.8717, 0.5866], ["O", 0.1653, 0.1083, 0.8477], ["Ba", 0.9551, 0.6032, 0.7852], ["Ba", 0.3213, 0.8982, 0.9284], ["O", 0.6775, 0.3241, 0.9644], ["Ba", 0.3948, 0.0428, 0.7514], ["Ba", 0.779, 0.3335, 0.7414], ["O", 0.667, 0.3942, 0.8774], ["O", 0.9404, 0.3945, 0.8741], ["O", 0.5879, 0.6134, 0.6327], ["Ba", 0.5478, 0.8657, 0.8755], ["O", 0.0256, 0.6498, 0.6917], ["Ba", 0.0467, 0.3961, 0.9243], ["O", 0.3389, 0.3382, 0.7738], ["O", 0.4438, 0.9334, 0.6368], ["O", 0.5019, 0.5365, 0.9645], ["O", 0.293, 0.107, 0.6521], ["Ba", 0.9084, 0.0244, 0.6796], ["Ba", 0.5773, 0.5378, 0.7384], ["O", 0.4259, 0.9087, 0.7088], ["O", 0.2928, 0.5136, 0.6914], ["Nb", 0.4635, 0.324, 0.7966], ["Ba", 0.5929, 0.4345, 0.9273], ["O", 0.3283, 0.2108, 0.5873], ["Ba", 0.3908, 0.6082, 0.8026], ["Ba", 0.0706, 0.2304, 0.7544], ["O", 0.0406, 0.0445, 0.9642], ["O", 0.8274, 0.6694, 0.963], ["Ba", 0.5106, 0.2097, 0.6173], ["Nb", 0.6779, 0.179, 0.9449], ["Ba", 0.8564, 0.8946, 0.9252], ["Nb", 0.4064, 0.5971, 0.9364], ["Nb", 0.7535, 0.2891, 0.8831], ["Nb", 0.1912, 0.2093, 0.9463], ["Ba", 0.5015, 0.728, 0.6703], ["Ba", 0.9236, 0.5525, 0.6136], ["Ba", 0.2444, 0.6424, 0.7323], ["O", 0.3708, 0.6933, 0.9645], ["Ba", 0.9907, 0.1405, 0.867], ["O", 0.3344, 0.1799, 0.961], ["Ba", 0.0209, 0.4099, 0.6766], ["O", 0.4957, 0.9932, 0.5873], ["O", 0.223, 0.6754, 0.6316], ["O", 0.7415, 0.9104, 0.6376], ["O", 0.3781, 0.6956, 0.5877], ["O", 0.0135, 0.5238, 0.9643], ["O", 0.6299, 0.0892, 0.764], ["O", 0.5692, 0.7927, 0.8302], ["O", 0.1343, 0.802, 0.9646], ["O", 0.3203, 0.8948, 0.8771], ["Ba", 0.0904, 0.9745, 0.8068], ["O", 0.796, 0.1929, 0.9135], ["O", 0.1056, 0.0959, 0.7144], ["O", 0.9563, 0.7293, 0.8296], ["O", 0.573, 0.6999, 0.9187], ["O", 0.3912, 0.1392, 0.8073], ["O", 0.7809, 0.3649, 0.6506], ["O", 0.1965, 0.8426, 0.5904], ["O", 0.5678, 0.3336, 0.7057], ["O", 0.0345, 0.7808, 0.9173], ["Nb", 0.9665, 0.65, 0.9448], ["O", 0.2891, 0.6336, 0.9147], ["Ba", 0.2334, 0.4456, 0.6133], ["Ba", 0.3906, 0.1386, 0.861], ["O", 0.16, 0.8256, 0.7633], ["O", 0.8214, 0.6141, 0.7469], ["O", 0.3255, 0.3982, 0.926], ["Ba", 0.7732, 0.5707, 0.6778], ["Ba", 0.2388, 0.8606, 0.6713], ["Ba", 0.6515, 0.914, 0.7362], ["O", 0.8994, 0.7812, 0.6369], ["O", 0.5662, 0.1821, 0.9161], ["O", 0.9209, 0.0526, 0.7877], ["O", 0.0582, 0.4638, 0.5847], ["Ba", 0.7083, 0.0396, 0.807], ["O", 0.8681, 0.4998, 0.9213], ["Nb", 0.7434, 0.7636, 0.618], ["O", 0.4683, 0.6932, 0.7589], ["Ba", 0.7245, 0.678, 0.8479], ["Ba", 0.0055, 0.8216, 0.7263], ["Ba", 0.1173, 0.0479, 0.6173], ["O", 0.0251, 0.1634, 0.5764], ["O", 0.809, 0.8987, 0.8779]]}, "structure_after_r2scan": {"lattice_angstrom": [[9.567, 5.524, 0.0], [-9.567, 5.524, 0.0], [0.0, 0.0, 50.926]], "sites_fractional": [["Ga", 0.0059, 0.4978, 0.5519], ["Ga", 0.1699, 0.8381, 0.5528], ["Ga", 0.9973, 0.0143, 0.5489], ["Ga", 0.1464, 0.3117, 0.5497], ["Ga", 0.3354, 0.6682, 0.552], ["Ga", 0.3307, 0.1705, 0.5527], ["Ga", 0.4985, 0.495, 0.5457], ["Ga", 0.6677, 0.8337, 0.5521], ["Ga", 0.5012, 0.9994, 0.5519], ["Ga", 0.6769, 0.3337, 0.5536], ["Ga", 0.8277, 0.667, 0.5536], ["Ga", 0.8488, 0.167, 0.5478], ["N", 0.1701, 0.6713, 0.5393], ["N", 0.3351, 0.0046, 0.5393], ["N", 0.1699, 0.1648, 0.5357], ["N", 0.3251, 0.4911, 0.5411], ["N", 0.5013, 0.8317, 0.5386], ["N", 0.5055, 0.3315, 0.5391], ["N", 0.6626, 0.6652, 0.5382], ["N", 0.8266, 0.9931, 0.5358], ["N", 0.6736, 0.1645, 0.5395], ["N", 0.8393, 0.5057, 0.5398], ["N", 0.9992, 0.839, 0.5415], ["N", 0.001, 0.337, 0.5352], ["Ga", 0.1667, 0.6673, 0.5008], ["Ga", 0.3333, 0.0006, 0.501], ["Ga", 0.1676, 0.1664, 0.4987], ["Ga", 0.3305, 0.499, 0.5002], ["Ga", 0.5009, 0.8339, 0.5006], ["Ga", 0.5009, 0.3309, 0.5002], ["Ga", 0.6681, 0.6685, 0.4998], ["Ga", 0.8319, 0.9987, 0.4986], ["Ga", 0.6673, 0.1662, 0.5008], ["Ga", 0.8343, 0.5007, 0.5013], ["Ga", 0.0002, 0.8339, 0.5013], ["Ga", 0.9999, 0.3345, 0.4984], ["N", 0.0, 0.5, 0.4874], ["N", 0.1667, 0.8333, 0.4874], ["N", 0.0, 0.0, 0.4874], ["N", 0.1667, 0.3333, 0.4874], ["N", 0.3333, 0.6667, 0.4874], ["N", 0.3333, 0.1667, 0.4874], ["N", 0.5, 0.5, 0.4874], ["N", 0.6667, 0.8333, 0.4874], ["N", 0.5, 0.0, 0.4874], ["N", 0.6667, 0.3333, 0.4874], ["N", 0.8333, 0.6667, 0.4874], ["N", 0.8333, 0.1667, 0.4874], ["Ga", 0.0, 0.5, 0.449], ["Ga", 0.1667, 0.8333, 0.449], ["Ga", 0.0, 0.0, 0.449], ["Ga", 0.1667, 0.3333, 0.449], ["Ga", 0.3333, 0.6667, 0.449], ["Ga", 0.3333, 0.1667, 0.449], ["Ga", 0.5, 0.5, 0.449], ["Ga", 0.6667, 0.8333, 0.449], ["Ga", 0.5, 0.0, 0.449], ["Ga", 0.6667, 0.3333, 0.449], ["Ga", 0.8333, 0.6667, 0.449], ["Ga", 0.8333, 0.1667, 0.449], ["N", 0.1667, 0.6667, 0.4364], ["N", 0.3333, 1.0, 0.4364], ["N", 0.1667, 0.1667, 0.4364], ["N", 0.3333, 0.5, 0.4364], ["N", 0.5, 0.8333, 0.4364], ["N", 0.5, 0.3333, 0.4364], ["N", 0.6667, 0.6667, 0.4364], ["N", 0.8333, 1.0, 0.4364], ["N", 0.6667, 0.1667, 0.4364], ["N", 0.8333, 0.5, 0.4364], ["N", 0.0, 0.8333, 0.4364], ["N", 1.0, 0.3333, 0.4364], ["Ga", 0.1667, 0.6667, 0.398], ["Ga", 0.3333, 1.0, 0.398], ["Ga", 0.1667, 0.1667, 0.398], ["Ga", 0.3333, 0.5, 0.398], ["Ga", 0.5, 0.8333, 0.398], ["Ga", 0.5, 0.3333, 0.398], ["Ga", 0.6667, 0.6667, 0.398], ["Ga", 0.8333, 1.0, 0.398], ["Ga", 0.6667, 0.1667, 0.398], ["Ga", 0.8333, 0.5, 0.398], ["Ga", 0.0, 0.8333, 0.398], ["Ga", 1.0, 0.3333, 0.398], ["N", 0.0, 0.5, 0.3854], ["N", 0.1667, 0.8333, 0.3854], ["N", 0.0, 0.0, 0.3854], ["N", 0.1667, 0.3333, 0.3854], ["N", 0.3333, 0.6667, 0.3854], ["N", 0.3333, 0.1667, 0.3854], ["N", 0.5, 0.5, 0.3854], ["N", 0.6667, 0.8333, 0.3854], ["N", 0.5, 0.0, 0.3854], ["N", 0.6667, 0.3333, 0.3854], ["N", 0.8333, 0.6667, 0.3854], ["N", 0.8333, 0.1667, 0.3854], ["Ga", 0.0, 0.5, 0.347], ["Ga", 0.1667, 0.8333, 0.347], ["Ga", 0.0, 0.0, 0.347], ["Ga", 0.1667, 0.3333, 0.347], ["Ga", 0.3333, 0.6667, 0.347], ["Ga", 0.3333, 0.1667, 0.347], ["Ga", 0.5, 0.5, 0.347], ["Ga", 0.6667, 0.8333, 0.347], ["Ga", 0.5, 0.0, 0.347], ["Ga", 0.6667, 0.3333, 0.347], ["Ga", 0.8333, 0.6667, 0.347], ["Ga", 0.8333, 0.1667, 0.347], ["N", 0.1667, 0.6667, 0.3344], ["N", 0.3333, 1.0, 0.3344], ["N", 0.1667, 0.1667, 0.3344], ["N", 0.3333, 0.5, 0.3344], ["N", 0.5, 0.8333, 0.3344], ["N", 0.5, 0.3333, 0.3344], ["N", 0.6667, 0.6667, 0.3344], ["N", 0.8333, 1.0, 0.3344], ["N", 0.6667, 0.1667, 0.3344], ["N", 0.8333, 0.5, 0.3344], ["N", 0.0, 0.8333, 0.3344], ["N", 1.0, 0.3333, 0.3344], ["H", 0.3333, 1.0, 0.3144], ["H", 0.1667, 0.1667, 0.3144], ["H", 0.3333, 0.5, 0.3144], ["H", 0.5, 0.8333, 0.3144], ["H", 0.6667, 0.6667, 0.3144], ["H", 0.6667, 0.1667, 0.3144], ["H", 0.8333, 0.5, 0.3144], ["H", 0.0, 0.8333, 0.3144], ["H", 1.0, 0.3333, 0.3144], ["Ga", 0.003, 0.5029, 0.9991], ["Ga", 0.1625, 0.8282, 0.9996], ["Ga", 0.0054, 0.0038, 0.9993], ["Ga", 0.1648, 0.3346, 0.0011], ["Ga", 0.3334, 0.6653, 0.9994], ["Ga", 0.3333, 0.1669, 0.9977], ["Ga", 0.4947, 0.4993, 0.9989], ["Ga", 0.6658, 0.8336, 0.0066], ["Ga", 0.5013, 0.0002, 0.0001], ["Ga", 0.668, 0.3338, 0.0002], ["Ga", 0.8313, 0.668, 0.0], ["Ga", 0.8341, 0.1695, 0.9992], ["N", 0.1692, 0.6663, 0.013], ["N", 0.3324, 0.9993, 0.011], ["N", 0.1703, 0.1692, 0.0129], ["N", 0.3314, 0.5, 0.0132], ["N", 0.4994, 0.8345, 0.0132], ["N", 0.4996, 0.3333, 0.0115], ["N", 0.6646, 0.6655, 0.0128], ["N", 0.8353, 0.0019, 0.012], ["N", 0.6664, 0.1665, 0.013], ["N", 0.8337, 0.502, 0.0122], ["N", 0.9977, 0.8346, 0.0125], ["N", 0.9977, 0.3343, 0.0126], ["Ga", 0.1669, 0.6663, 0.0508], ["Ga", 0.3328, 0.0003, 0.0501], ["Ga", 0.1681, 0.1674, 0.0507], ["Ga", 0.333, 0.5001, 0.0509], ["Ga", 0.4978, 0.8333, 0.0517], ["Ga", 0.4994, 0.3328, 0.0501], ["Ga", 0.6664, 0.6644, 0.0515], ["Ga", 0.8359, 0.0025, 0.0512], ["Ga", 0.6668, 0.1668, 0.0509], ["Ga", 0.8338, 0.5, 0.0506], ["Ga", 0.9999, 0.8337, 0.0506], ["Ga", 0.9999, 0.3341, 0.0507], ["N", 0.0, 0.5, 0.0636], ["N", 0.1667, 0.8333, 0.0636], ["N", 0.0, 0.0, 0.0636], ["N", 0.1667, 0.3333, 0.0636], ["N", 0.3333, 0.6667, 0.0636], ["N", 0.3333, 0.1667, 0.0636], ["N", 0.5, 0.5, 0.0636], ["N", 0.6667, 0.8333, 0.0636], ["N", 0.5, 0.0, 0.0636], ["N", 0.6667, 0.3333, 0.0636], ["N", 0.8333, 0.6667, 0.0636], ["N", 0.8333, 0.1667, 0.0636], ["Ga", 0.0, 0.5, 0.102], ["Ga", 0.1667, 0.8333, 0.102], ["Ga", 0.0, 0.0, 0.102], ["Ga", 0.1667, 0.3333, 0.102], ["Ga", 0.3333, 0.6667, 0.102], ["Ga", 0.3333, 0.1667, 0.102], ["Ga", 0.5, 0.5, 0.102], ["Ga", 0.6667, 0.8333, 0.102], ["Ga", 0.5, 0.0, 0.102], ["Ga", 0.6667, 0.3333, 0.102], ["Ga", 0.8333, 0.6667, 0.102], ["Ga", 0.8333, 0.1667, 0.102], ["N", 0.1667, 0.6667, 0.1146], ["N", 0.3333, 1.0, 0.1146], ["N", 0.1667, 0.1667, 0.1146], ["N", 0.3333, 0.5, 0.1146], ["N", 0.5, 0.8333, 0.1146], ["N", 0.5, 0.3333, 0.1146], ["N", 0.6667, 0.6667, 0.1146], ["N", 0.8333, 1.0, 0.1146], ["N", 0.6667, 0.1667, 0.1146], ["N", 0.8333, 0.5, 0.1146], ["N", 0.0, 0.8333, 0.1146], ["N", 1.0, 0.3333, 0.1146], ["Ga", 0.1667, 0.6667, 0.153], ["Ga", 0.3333, 1.0, 0.153], ["Ga", 0.1667, 0.1667, 0.153], ["Ga", 0.3333, 0.5, 0.153], ["Ga", 0.5, 0.8333, 0.153], ["Ga", 0.5, 0.3333, 0.153], ["Ga", 0.6667, 0.6667, 0.153], ["Ga", 0.8333, 1.0, 0.153], ["Ga", 0.6667, 0.1667, 0.153], ["Ga", 0.8333, 0.5, 0.153], ["Ga", 0.0, 0.8333, 0.153], ["Ga", 1.0, 0.3333, 0.153], ["N", 0.0, 0.5, 0.1656], ["N", 0.1667, 0.8333, 0.1656], ["N", 0.0, 0.0, 0.1656], ["N", 0.1667, 0.3333, 0.1656], ["N", 0.3333, 0.6667, 0.1656], ["N", 0.3333, 0.1667, 0.1656], ["N", 0.5, 0.5, 0.1656], ["N", 0.6667, 0.8333, 0.1656], ["N", 0.5, 0.0, 0.1656], ["N", 0.6667, 0.3333, 0.1656], ["N", 0.8333, 0.6667, 0.1656], ["N", 0.8333, 0.1667, 0.1656], ["Ga", 0.0, 0.5, 0.204], ["Ga", 0.1667, 0.8333, 0.204], ["Ga", 0.0, 0.0, 0.204], ["Ga", 0.1667, 0.3333, 0.204], ["Ga", 0.3333, 0.6667, 0.204], ["Ga", 0.3333, 0.1667, 0.204], ["Ga", 0.5, 0.5, 0.204], ["Ga", 0.6667, 0.8333, 0.204], ["Ga", 0.5, 0.0, 0.204], ["Ga", 0.6667, 0.3333, 0.204], ["Ga", 0.8333, 0.6667, 0.204], ["Ga", 0.8333, 0.1667, 0.204], ["N", 0.1667, 0.6667, 0.2166], ["N", 0.3333, 1.0, 0.2166], ["N", 0.1667, 0.1667, 0.2166], ["N", 0.3333, 0.5, 0.2166], ["N", 0.5, 0.8333, 0.2166], ["N", 0.5, 0.3333, 0.2166], ["N", 0.6667, 0.6667, 0.2166], ["N", 0.8333, 1.0, 0.2166], ["N", 0.6667, 0.1667, 0.2166], ["N", 0.8333, 0.5, 0.2166], ["N", 0.0, 0.8333, 0.2166], ["N", 1.0, 0.3333, 0.2166], ["H", 0.3333, 1.0, 0.2366], ["H", 0.1667, 0.1667, 0.2366], ["H", 0.3333, 0.5, 0.2366], ["H", 0.5, 0.8333, 0.2366], ["H", 0.6667, 0.6667, 0.2366], ["H", 0.6667, 0.1667, 0.2366], ["H", 0.8333, 0.5, 0.2366], ["H", 0.0, 0.8333, 0.2366], ["H", 1.0, 0.3333, 0.2366], ["O", 0.9917, 0.3949, 0.7564], ["O", 0.5228, 0.0017, 0.9634], ["Ba", 0.553, 0.1119, 0.6807], ["Ba", 0.2607, 0.2363, 0.6901], ["O", 0.6371, 0.0965, 0.859], ["Ba", 0.043, 0.6979, 0.8713], ["O", 0.1527, 0.3303, 0.9649], ["O", 0.5457, 0.3045, 0.7716], ["O", 0.4664, 0.4086, 0.821], ["O", 0.0751, 0.1349, 0.9149], ["O", 0.7686, 0.1271, 0.7018], ["Nb", 0.3265, 0.8137, 0.6076], ["O", 0.6663, 0.7174, 0.6989], ["O", 0.6902, 0.3207, 0.5883], ["Ba", 0.7581, 0.1113, 0.6146], ["O", 0.8198, 0.1666, 0.9635], ["O", 0.7897, 0.6589, 0.5885], ["O", 0.0, 0.2034, 0.64], ["O", 0.7162, 0.8614, 0.5868], ["O", 0.1263, 0.0367, 0.8505], ["Ba", 0.934, 0.5598, 0.7864], ["Ba", 0.3085, 0.8819, 0.928], ["O", 0.6662, 0.3123, 0.9638], ["Ba", 0.3563, 0.9904, 0.7544], ["Ba", 0.7363, 0.2896, 0.7411], ["O", 0.6401, 0.3554, 0.8762], ["O", 0.9038, 0.3443, 0.8732], ["O", 0.5714, 0.5813, 0.6308], ["Ba", 0.5057, 0.8127, 0.8753], ["O", 0.9722, 0.6056, 0.6882], ["Ba", 0.0211, 0.3757, 0.9228], ["O", 0.2793, 0.2987, 0.7755], ["O", 0.4209, 0.9241, 0.6369], ["O", 0.487, 0.5132, 0.9642], ["O", 0.2525, 0.0807, 0.6524], ["Ba", 0.8646, 0.9732, 0.6798], ["Ba", 0.545, 0.5004, 0.7386], ["O", 0.3833, 0.8581, 0.7061], ["O", 0.2446, 0.4686, 0.6864], ["Nb", 0.4076, 0.2735, 0.795], ["Ba", 0.5847, 0.4227, 0.9259], ["O", 0.3023, 0.2046, 0.5864], ["Ba", 0.3462, 0.5599, 0.8008], ["Ba", 0.0154, 0.1778, 0.7583], ["O", 0.0263, 0.0386, 0.9641], ["O", 0.8173, 0.6638, 0.9631], ["Ba", 0.4794, 0.1996, 0.6181], ["Nb", 0.6602, 0.1603, 0.9453], ["Ba", 0.8373, 0.8877, 0.9242], ["Nb", 0.3878, 0.5737, 0.9368], ["Nb", 0.718, 0.2433, 0.8824], ["Nb", 0.179, 0.1984, 0.945], ["Ba", 0.4588, 0.6896, 0.6689], ["Ba", 0.8894, 0.5279, 0.6149], ["Ba", 0.2034, 0.5947, 0.7306], ["O", 0.3661, 0.6826, 0.9645], ["Ba", 0.9546, 0.0959, 0.861], ["O", 0.3189, 0.1641, 0.9608], ["Ba", 0.9645, 0.3585, 0.6776], ["O", 0.483, 0.9827, 0.5875], ["O", 0.2022, 0.6657, 0.6307], ["O", 0.6881, 0.8717, 0.6384], ["O", 0.3622, 0.6837, 0.5882], ["O", 0.0039, 0.5159, 0.9635], ["O", 0.6003, 0.044, 0.7639], ["O", 0.5239, 0.7381, 0.8296], ["O", 0.1274, 0.7945, 0.9651], ["O", 0.2991, 0.8676, 0.8781], ["Ba", 0.0507, 0.9273, 0.8078], ["O", 0.7691, 0.1605, 0.9141], ["O", 0.0524, 0.0415, 0.7167], ["O", 0.9168, 0.6843, 0.8289], ["O", 0.5517, 0.6758, 0.9188], ["O", 0.3368, 0.0885, 0.8056], ["O", 0.7336, 0.3068, 0.6476], ["O", 0.1865, 0.84, 0.5898], ["O", 0.5291, 0.3116, 0.7025], ["O", 0.0247, 0.7823, 0.9185], ["Nb", 0.9581, 0.6467, 0.9449], ["O", 0.2686, 0.6072, 0.9155], ["Ba", 0.193, 0.4304, 0.6156], ["Ba", 0.3658, 0.1058, 0.86], ["O", 0.1311, 0.7663, 0.7618], ["O", 0.787, 0.5694, 0.7507], ["O", 0.3153, 0.377, 0.9249], ["Ba", 0.7163, 0.5279, 0.6751], ["Ba", 0.1905, 0.824, 0.6696], ["Ba", 0.6017, 0.8709, 0.7327], ["O", 0.877, 0.7788, 0.6369], ["O", 0.5489, 0.164, 0.9166], ["O", 0.9001, 0.0399, 0.8002], ["O", 0.0308, 0.4604, 0.5855], ["Ba", 0.6606, 0.9909, 0.8088], ["O", 0.8638, 0.5027, 0.9202], ["Nb", 0.7182, 0.7458, 0.6176], ["O", 0.4255, 0.6467, 0.7568], ["Ba", 0.6831, 0.6315, 0.8464], ["Ba", 0.9643, 0.7669, 0.7265], ["Ba", 0.0841, 0.0394, 0.617], ["O", 0.997, 0.1633, 0.5736], ["O", 0.7754, 0.8602, 0.877]]}, "definitions": "The barrier for holes is the channel's valence edge less the insulator's, and that for electrons is the insulator's conduction edge less the channel's. By our own rule, the glass's valence edge passes over one filled level for every 20 anions, which in oxides usually puts it 0.2 to 0.7 eV under the highest, and with nitrogen can put it further. Its conduction edge passes over up to as many empty levels that are spread over fewer than ten atoms.", "run_times": ["r²SCAN and HSE06 on the channel's crystal (4 atoms): 11 s on 16 vCPUs (Intel Xeon).", "melt, quench and vibrations of the glass with PET-MAD, 6 runs (92 atoms): 1,132 to 1,307 s each on 4 vCPUs (Intel Xeon).", "r²SCAN relaxation of the glass in the DFT code, 6 runs (92 atoms): 484 to 1,802 s each on 16 vCPUs (Intel Xeon).", "levels of the glass in the DFT code, once with HSE06 and twice with dielectric-dependent PBE0, 6 runs (92 atoms): 371 to 509 s each on 16 vCPUs (Intel Xeon).", "melt and quench of the insulator on the channel with PET-MAD, 10 runs (269 atoms): 1,080 to 2,506 s each on 16 vCPUs (AMD EPYC).", "r²SCAN relaxation of the stack in the DFT code, 10 runs (359 atoms): 585 to 1,638 s each on 16 vCPUs (Intel Xeon)."]}